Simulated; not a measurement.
{"formula": "TiNbFe2", "space_group": "P4/mmm", "property": "optical response and colour of a metal", "method": {"name": "r²SCAN", "program": "dft", "known_error": "In our tests on 21 metals, its reflectance near 633 nm missed the measured one by 4 percentage points in the median, but by 19 to 28 in copper, TiN and AuAl₂, and in an earlier test by 38 in VN."}, "notes": ["The spectrum is that of independent particles, without local fields or spin–orbit coupling. The free electrons' damping isn't calculated, but taken as 0.1 eV. The transitions between bands are smeared by 0.1 eV, and their lifetimes, which would smooth peaks and dips, are left out.", "A reflectance is a flat surface's at normal incidence, and the colour is that of its mirror reflection in daylight. They and ε are means over polarisations. The film is free-standing and has that mean ε, and the sunlight is AM1.5G. The sphere is far smaller than the wavelength, and a value for a range is a mean over photon energy. The dip is the lowest clear local minimum from 390 to 750 nm, and its place is only rough.", "These are the figures of the magnetic order that is given, and can change much with that order. The plasma energy and colour can be far off if the moments are false.", "The lowest plasmon is taken as the first energy at which ε₁ rises through zero with an ε₂ under 2, or under 5 if that zero is sharp. The strongest peak of energy loss can lie far higher. Over 8 eV ε₁ often grazes zero, so the plasmon can be many eV wide, and another zero could have counted. Its energy hasn't been tested against measurement.", "The remaining notes are on the crystal's structure and ground state.", "r²SCAN puts the magnetic metals Cr, Fe and Co too low in energy beside many of their compounds, so one that has been made can seem unstable, most of all where that element is among its competing phases.", "r²SCAN can give a metal moments that are too large, or that the real one lacks, and can choose the wrong order."], "caution": "The crystal's structure or ground state is in some doubt; see the notes after the results.", "structure": {"cell": {"a": 3.038, "c": 6.088}, "sites": [["Ti", "1a", 0, 0, 0], ["Nb", "1b", 0, 0, 0.5], ["Fe", "2h", 0.5, 0.5, 0.2468]], "relaxed_in": "r²SCAN", "starting_structure": "a calculated one from the Alexandria database"}, "values": {"unscreened_plasma_energy_of_free_electrons_eV": 5.09, "polarisation_of_plasmon_and_onset": "none, as they are those of the mean ε", "lowest_plasmon_eV": 15.76, "interband_onset_eV": null, "reflectance_percent": {"450 nm": 51, "550 nm": 52, "633 nm": 53, "650 nm": 54}, "permittivity_at_633_nm": {"ε1": 2.2, "ε2": 21}, "dip_in_reflectance": {"wavelength_nm": 480, "reflectance_percent": 51}, "interband_ε2": {"0.5 eV": 39, "0.75 eV": 28, "1 eV": 28, "1.25 eV": 34, "1.5 eV": 32, "2 eV": 21, "3 eV": 22, "5 eV": 12}, "colour_CIELAB": {"L*": 77, "a*": 1, "b*": 1, "C*": 1}, "sunlight_absorbed_by_an_opaque_piece_percent": 42, "daylight_through_a_10_nm_film_percent": 21, "width_of_hyperbolic_range_eV": 0.0, "absorption_of_a_small_sphere_in_water_um2_per_um3": {"400 to 700 nm": 11, "700 to 1350 nm": 4.5}, "mean_interband_ε2_from_800_to_2500_nm": 31}, "ground_state": {"method": "r²SCAN", "program": "dft", "energy_above_hull_meV_per_atom": 94, "magnetic_order": "ferrimagnetic"}, "notes_on_the_results": {"notes": ["The mean ε₁ first rises through zero at 0.98 eV, but with an ε₂ of 30 that is too damped to count as a plasmon. The lowest zero that is sharp, or has little loss, is the plasmon at 15.76 eV.", "Up to 8 eV, the mean ε₂ of the transitions between bands has a local peak of 36 at 1.3 eV. It is already over 1 at 0.3 eV, the lowest energy that is looked at, so no onset is given. A clear window, in which it stays under 1 just above the plasmon, is looked for only where the plasmon lies under 5 eV.", "The absorption of a small sphere of it in water has no strong, clear peak between 0.5 and 5 eV, but rises to 43 μm² per μm³ by 5 eV. The sphere's plasmon needs ε₁ near −3.5 and a small ε₂.", "From 0.93 eV to 1.01 eV, ε₁ is negative for one polarisation and positive for another, and that is the widest of several such stretches. But to count as hyperbolic it has to be larger in size than ε₂ in both, and no such range is 0.05 eV wide. Within that stretch it comes nearest at 0.96 eV, where ε is −2.9 + 31i across c and 3.2 + 29i along c.", "The remaining notes are on the crystal's structure and ground state.", "Another structure of this formula, one built by analogy in space group Fm-3m, lies 12 meV per atom below the crystal."]}, "run_times": {"this_property": ["r²SCAN single point with independent-particle optics (4 atoms, 3,872 k-points, 968-point k-mesh for the optics, 71 bands, k·p interpolation between the k-points, spin-polarised): 48 s on 4 vCPUs (AMD EPYC)."]}}